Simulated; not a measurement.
{"formula": "SmAgS2", "space_group": "P4_32_12", "property": "refractive index and optical absorption", "method": {"name": "r²SCAN by independent particles, moved to HSE06's gap, without excitons, local fields, phonons or spin–orbit coupling", "program": "our DFT code", "known_error": "We have no test with 4f electrons held in the core, and in our tests on 54 other crystals with direct gaps over 1.2 eV, it missed the refractive index measured below the gap by 3% on average."}, "notes": ["The 4f electrons of Sm are held in the core, so every transition from or to them is missing, and the real crystal can absorb light below these onsets.", "The onsets share the error of HSE06's gap. In our tests on 80 compounds of Cu or Ag, HSE06 missed the measured gap by 0.35 eV on average, and was usually too narrow.", "Coordinates of k are in the reciprocal axes of the conventional cell.", "The remaining notes are on the crystal's structure and ground state.", "Sm is calculated as trivalent, with its 4f electrons held in the core, so their moment and levels are left out. Its PAW file is pslibrary's, regenerated with an added f projector that was set by agreement with VASP.", "Sm's empty 4f level may really lie below the conduction band, and narrow the gap.", "r²SCAN puts Cu's and Ag's filled d levels too high, so such a compound's gap is typically 0.6 to 1.1 eV too narrow, and can close."], "structure": {"cell": {"a": 7.769, "c": 12.74}, "sites": [["Ag", "8b", 0.0169, 0.258, 0.3054], ["Sm", "8b", 0.001, 0.2499, 0.8724], ["S", "8b", 0.0259, 0.2248, 0.6518], ["S", "8b", 0.0328, 0.2825, 0.0929]], "relaxed_in": "r²SCAN", "starting_structure": "a calculated one from the Materials Project"}, "values": {"refractive_index_at_long_wavelengths": 2.49, "electronic_permittivity": 6.22, "refractive_index_at_589_nm": 2.67, "refractive_index_at_589_nm_by_polarisation": {"across c": 2.68, "along c": 2.64}, "birefringence_at_long_wavelengths": 0.031, "birefringence_at_589_nm": 0.033, "abbe_number": 11, "onset_of_direct_absorption_at_1_per_μm_eV": 3.03, "onset_above_band_gap_eV": 0.28, "onset_of_direct_absorption_at_10_per_μm_eV": 3.38, "direct_absorption_at_589_nm_per_μm": 0, "efficiency_of_an_ideal_solar_cell_0.5_μm_thick_by_direct_absorption_percent": 4.2}, "ground_state": {"method": "r²SCAN", "program": "our DFT code", "energy_above_hull_meV_per_atom": 4, "magnetic_order_without_4f_moments": "none"}, "notes_on_the_results": {"notes": ["Every transition is moved up by 0.63 eV, which makes the least direct gap 2.80 eV, as in HSE06. The band gap in HSE06 is 2.76 eV, and without phonons nothing is absorbed between the two.", "The transition across r²SCAN's least direct gap, at a point near k = (0, 0, 0.17), is weak: its Kane energy 2|p|²/m is 0.03 eV, as a mean over polarisations (0.05 across c and 0.00 along c). The first transition at that point whose mean Kane energy is 1 eV or more lies 1.28 eV higher.", "The polarisations' onsets lie close together: their spread, from where one reaches 1 per μm to where all do, is 0.05 eV.", "Up to 10 eV, the mean ε₂, smoothed by 0.1 eV, has peaks of 9.2 at 4.6 eV and 7.7 at 6.5 eV.", "Sunlight (AM1.5G) offers 3.5 mA/cm² above the band gap of 2.76 eV, of which a film 500 nm thick on a mirror, with no reflection at its front, absorbs 1.9. With only the radiative loss of a perfect absorber with that gap, a film's efficiency would be 4.2%.", "The remaining notes are on the crystal's structure and ground state.", "The crystal's relaxation began in space group P2_1 with 32 atoms in the primitive cell, and ended within 0.03 Å of the higher symmetry of space group P4_32_12."]}, "run_times": {"this_property": ["Our DFT code, HSE06 single point with band energies (32 atoms, 18 k-points, bands at 8 k-points): 15 min on 32 vCPUs (AMD EPYC).", "Our DFT code, r²SCAN single point with independent-particle optics (32 atoms, 24 k-points, 12-point k-mesh for the optics, 349 bands, k·p interpolation between the k-points): 94 s on 16 vCPUs (AMD EPYC).", "Our DFT code, r²SCAN single point with independent-particle optics (32 atoms, 24 k-points, 1 k-point for the optics, 95 empty bands): 43 s on 16 vCPUs (AMD EPYC).", "Together these used 8.5 vCPU-hours."]}}